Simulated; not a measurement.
{"formula": "TiMnCoGe", "space_group": "F-43m", "property": "band gap", "method": {"name": "HSE06, without phonons or spin–orbit coupling, but for the values that name the coupling", "program": "dft", "known_error": "In our tests on eight compounds of Cr, Fe, Co or Ni without moments, HSE06's gap was always wider than the measured one, by 0.5 to 2.3 eV, about as much as it lay above plain r²SCAN's."}, "notes": ["The remaining notes are on the crystal's structure and ground state.", "r²SCAN puts the magnetic metals Cr, Fe and Co too low in energy beside many of their compounds, so one that has been made can seem unstable, most of all where that element is among its competing phases."], "values": {"band_gap_eV": 1.21, "gap_type": "indirect", "valence_top_at": "Γ", "conduction_bottom_at": "X", "least_direct_gap_eV": 1.5, "least_direct_gap_at": "Γ", "band_gap_with_spin_orbit_eV": 1.2}, "structure": {"cell": {"a": 5.768}, "sites": [["Ti", "4a", 0, 0, 0], ["Mn", "4c", 0.25, 0.25, 0.25], ["Co", "4d", 0.75, 0.75, 0.75], ["Ge", "4b", 0.5, 0.5, 0.5]], "relaxed_in": "r²SCAN", "starting_structure": "a calculated one from the Open Quantum Materials Database"}, "ground_state": {"method": "r²SCAN", "program": "dft", "energy_above_hull_meV_per_atom": 172, "band_gap_eV": 0.34, "magnetic_order": "none"}, "notes_on_the_results": {"notes": ["The gap with spin–orbit coupling is HSE06's, less the 0.01 eV that the coupling takes from the gap in r²SCAN on this structure."]}, "run_times": {"this_property": ["HSE06 single point with band energies (4 atoms, 7×7×7 k-mesh, bands at 4 k-points): 17 s on 16 vCPUs (AMD EPYC).", "r²SCAN+SOC single point with band energies (4 atoms, 7×7×7 k-mesh, with a search for the band edges over many further k-points): 15 s on 4 vCPUs (AMD EPYC).", "Together these used 5.5 vCPU-minutes.", "Of these, the runs added for a study of the band edges with spin–orbit coupling (methods run: r²SCAN+SOC) used 60 vCPU-seconds.", "A calculation may also rest on runs that weren't added for it."]}}